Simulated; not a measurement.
{"property": "adsorption energy", "adsorbate": "C6H6", "adsorbate_name": "benzene", "adsorbate_formula": "C6H6", "surface": "W(110), with half a layer of O in threefold hollows (2×1)", "series": ["Adsorption of substituted benzenes on W(110), with half a layer of O in threefold hollows (2×1), changing the substituent", "Adsorption of aromatic rings on W(110), with half a layer of O in threefold hollows (2×1), changing the ring", "Adsorption of C6H6 on metals with adsorbed O, changing the metal, with its usual cover of O"], "definition": "The energy of the slab with one adsorbate, less those of the relaxed clean slab and the free adsorbate, so that a negative one means binding. It has no zero-point, thermal or spin–orbit term.", "method": "Plane-wave PAW DFT, with a dipole correction and Gaussian smearing of 0.2 eV, extrapolated to none. r²SCAN+rVV10 relaxed the slabs at a cutoff of 570 eV with a Γ-centred 3×3 mesh. rev-vdW-DF2 and vdW-DF2 each relaxed the lowest structure and its references again, with no search of its own (so a looser form may be lower in it) and with the slab scaled to its own lattice, at 510 eV (570 for vdW-DF2). The free adsorbate is in a box, at Γ with 0.01 eV of smearing, relaxed from a conformer that the learned potential OrbMol chose. The DFT code's cutoffs are the middle of a smooth edge, and its single points have its search for lower electronic states. The slab's runs have no spin.", "slab": "The slab was cut from the bulk crystal, with 4 atomic layers. The lowest 2 are held at the bulk's places. Its cell has 64 W and 8 O, and one adsorbate on one side, which is 0.88 per nm².", "search": "The learned potential PET-MAD with D3 and another learned potential proposed poses from 240 starts and 54 further moves. DFT took a few steps in 10 trials, and went on to relax 4. The search was for the whole molecule, and didn't look for its reactions, whose products may lie much lower. Starts were put in contact, so a barrier may lie between the gas and a structure here.", "known_errors": "This sort of face wasn't checked against measurements. On others r²SCAN+rVV10 mostly bound small adsorbates too strongly, with mean errors of 23% for atoms, radicals and CO on bare metals, 31% for other molecules there and 41% on bare conducting compounds. Against the RPA on its own structures, on Cu, Ru, Mo and TiN, r²SCAN+rVV10 bound molecules more strongly by 0.42 eV on average (44%, in 38 cases), and atoms and radicals by 0.45 eV (12%, in 17). rev-vdW-DF2 did so by 21% and 13%. In 70 random cases, two searches that were at least as thorough as this one differed by over 0.05 eV in five (by up to 1.2 eV, or about 50%), and in a sixth only one of them found a minimum with the molecule whole. So a lower structure is missed in a few per cent or more. In 25 cases, 1.3 to 2 times the area moved the energy by 0.02 eV on average (1%), and 0.19 at most. On ten metallic faces two more held layers moved CO's and O's energies by 0.06 eV on average (2%), and by 0.13 at most.", "adsorption_energy_eV": {"r²SCAN+rVV10": -0.71, "rev-vdW-DF2": -0.57, "vdW-DF2": -0.53}, "agreement": "The 3 functionals agree on the sign. They span 0.18 eV, or 25% of r²SCAN+rVV10's value.", "log10_of_the_desorption_rate_per_s": {"about": "Only an estimate, which takes the binding energy for the barrier. Its prefactor of 1e16 per second is assumed, and could be off by two or three powers of ten. Each 0.1 eV of error in the energy is about another, and r²SCAN+rVV10 mostly binds too strongly, so the true rate is probably higher, and may lie outside the range. A reaction may come first.", "150 °C": {"r²SCAN+rVV10": 8, "range_over_the_functionals": [8, 10]}, "300 °C": {"r²SCAN+rVV10": 10, "range_over_the_functionals": [10, 11]}}, "in_r²SCAN+rVV10": {"geometry": {"about": "A bond here is a distance within 0.4 Å of the sum of two covalent radii, or 0.3 Å with H.", "binding": "No atom of it is within bonding distance of the surface, and it has no ordinary hydrogen bond.", "pair_that_comes_nearest_to_a_bond_ang": {"adsorbate C to surface W": 3.38}, "height_of_its_lowest_C_over_the_outermost_O_ang": 2.09, "largest_move_in_the_slab_but_for_H_ang": {"O": 0.04}, "shortest_distance_to_its_periodic_images_ang": 6.19}, "parts_of_the_energy_eV": {"straining_the_slab": 0.01, "straining_the_adsorbate": 0.01, "between_its_periodic_images_without_the_slab": 0.0, "joining_the_two_in_those_shapes": -0.73}, "rVV10's_term_within_the_whole_eV": -0.46, "bader_charges_e": {"net_on_the_adsorbate's_atoms": 0.07}, "dipole_of_the_free_adsorbate_debye": 0.0, "work_function_clean_and_covered_eV": [5.13, 4.69], "d_band_centre_of_the_clean_site_from_the_fermi_level_eV": {"W": -0.18}, "other_relaxed_structures": [{"binding": "No atom of it is within bonding distance of the surface, and it has no ordinary hydrogen bond.", "energy_from_the_same_zero_eV": -0.67}], "structure": {"about": "In Å, from the slab's nearest atom, with z along the outward normal.", "cell_ang": [[10.951, 0.0, 0.0], [-3.65, 10.325, 0.0], [0.0, 0.0, 29.0]], "adsorbate": ["C -2.43 0.88 2.08", "C -3.16 2.07 2.13", "C -4.50 2.06 2.51", "C -5.12 0.85 2.83", "C -4.40 -0.34 2.76", "C -3.06 -0.32 2.39", "H -1.38 0.90 1.83", "H -2.66 3.01 1.92", "H -5.07 2.98 2.55", "H -6.16 0.84 3.11", "H -4.88 -1.28 2.99", "H -2.49 -1.25 2.35"], "nearest_atoms_of_the_slab": ["O 0.00 0.00 0.00", "O -0.89 2.60 -0.01", "O -6.40 2.58 -0.01", "O -1.83 5.16 0.00", "O -5.50 0.00 -0.02", "W -2.36 1.75 -1.18", "O -4.57 -2.58 0.00", "W -3.26 4.35 -1.20", "W -1.44 -0.83 -1.20", "W 0.50 1.65 -1.15", "W -4.98 1.65 -1.14", "W -4.06 -0.93 -1.14"]}}, "as_the_other_functionals_relaxed_it": {"rev-vdW-DF2": {"lattice_longer_by_percent": 0.3, "distance_from_its_C_to_W_ang": 3.47}, "vdW-DF2": {"lattice_longer_by_percent": 2.7, "distance_from_its_C_to_W_ang": 3.75}}, "orbital_levels_from_the_vacuum_eV": {"about": "An empty level within 1.2 eV of the vacuum is left out.", "r²SCAN+rVV10": {"free_adsorbate": {"highest_filled": -6.51}}}, "runs_below": "They are those on the slab with its adsorbate, and any that ran out of memory. The references' had like inputs, and are left out with their warnings. The first steps were stopped after six on purpose, which the DFT code can call a failure.", "run_times": ["relaxations with a learned potential, and not DFT (84 atoms): 36 s on one shared H100.", "search for poses with the learned potential PET-MAD-S 1.6.0 and D3 (84 atoms): 1,102 s on 16 vCPUs (AMD EPYC).", "r²SCAN+rVV10 first steps from several poses in the DFT code, 3 runs (84 atoms): 2,937 to 4,420 s each on 8 vCPUs (Intel Xeon).", "r²SCAN+rVV10 relaxation, 4 runs (84 atoms): 511 to 5,655 s each on 8 vCPUs (AMD EPYC, Intel Xeon).", "r²SCAN+rVV10 single point, 3 runs (84 atoms): 210 to 521 s each on 16 vCPUs (AMD EPYC, Intel Xeon).", "run in the DFT code that needed more memory, 2 runs: 413 to 581 s each on 8 vCPUs (AMD EPYC, Intel Xeon).", "rev-vdW-DF2 relaxation (84 atoms): 2,104 s on 8 vCPUs (Intel Xeon).", "rev-vdW-DF2 single point (84 atoms): 638 s on 16 vCPUs (Intel Xeon).", "vdW-DF2 relaxation (84 atoms): 1,410 s on 16 vCPUs (AMD EPYC).", "vdW-DF2 single point (84 atoms): 193 s on 16 vCPUs (Intel Xeon)."]}